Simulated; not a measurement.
{"formula": "RbNa2PuF6", "space_group": "R3", "property": "relaxed structure and formation energy", "method": {"name": "r²SCAN+U (U = 1 eV on Pu)", "program": "dft", "known_error": "On 18 oxides and halides of Np and Pu in our tests, each left out of the fit of its elements' energies, it missed measured formation enthalpies by 0.04 eV per atom on average, but, partly against estimated enthalpies, it put some halides 0.05 to 0.27 too low."}, "notes": ["A learned potential took the relaxation's first steps, and DFT finished it. No distortion of lower symmetry was looked for, except any that an order of spins or orbitals brings, so the crystal may be unstable against one.", "The values with spin–orbit coupling rest on a further run, with no atom moved and the spins started along c. All the others leave it out.", "The hull is built from a list of measured and predicted phases of these elements, in the same method. Most of those were relaxed by a learned potential and then loosely by DFT, which in a few left the potential's cell as it was.", "The energies of the metals with a U, and of O₂, F₂ and Cl₂, each have a shift that is fitted to measured formation enthalpies.", "The density takes Pu's mass number as 244.", "A label such as Na1 counts that element's sites, in the structure's order.", "The formation energy is relative to bcc Rb, bcc Na, Pu's fitted energy and F₂'s fitted energy.", "Our list of phases has no other structure of this formula, so none was compared.", "The moments on plutonium are the spins alone, without the orbital moment, which opposes the spin and is usually as large or larger. The real moments on plutonium, and their order, may be quite different, or they may vanish. With five 5f electrons plutonium's real moment is about 1 μB at most, and with six it is zero, so a larger spin here doesn't mean a larger real moment.", "Plutonium has no stable isotope, so this crystal is radioactive.", "The formation energy isn't corrected for spin–orbit coupling.", "In our tests on NpO₂ and PuO₂, the gap in r²SCAN+U was 0.9 to 1.4 eV too narrow (against the measured gaps in McCleskey et al., J. Appl. Phys. 113, 013515, 2013).", "With spin–orbit coupling a gap in r²SCAN+U is usually too narrow, so it needn't be nearer the real one than the gap without.", "r²SCAN+U can choose the wrong magnetic order, or give one to a crystal that really has none."], "caution": "Some of these results are doubtful; see the notes after them.", "values": {"formation_energy_eV_per_atom": -3.402, "energy_above_hull_meV_per_atom": 69, "band_gap_eV": 2.13, "gap_is_direct": false, "least_direct_gap_eV": 2.15, "density_g_per_cm3": 4.89, "volume_Å3_per_atom": 16.61, "magnetic_order": "ferromagnetic", "kind_of_order_is_decided_in_this_method": false, "net_moment_μB_per_formula_unit": 5.0, "band_gap_with_spin_orbit_eV": 1.94, "dimensions_of_bonding": 3, "is_polar": true, "nearest_neighbours_Å": {"Na–F": 2.23, "Pu–F": 2.3, "Rb–F": 2.73}, "neighbours": {"Rb": "12 F (6 at 2.73 to 2.92 and 6 at 3.48 to 3.60 Å) and 1 Na at 3.53 Å", "Na1": "6 F (3 at 2.23 and 3 at 2.35 Å) [NaF₆ octahedron, angles 76 to 99°]", "Na2": "6 F (3 at 2.26 and 3 at 2.35 Å) [NaF₆ octahedron, angles 74 to 100°]", "Pu": "6 F (3 at 2.30 and 3 at 2.31 Å)", "F1": "2 Na at 2.26 and 2.35 Å, 1 Pu at 2.31 Å and 2 Rb at 2.92 and 3.60 Å", "F2": "2 Na at 2.23 and 2.35 Å, 1 Pu at 2.30 Å and 1 Rb at 2.73 Å"}, "shortest_distances_of_other_pairs_Å": {"Na–Pu": 3.32}, "lowest_mixture_of_other_formulas": [{"formula": "RbPuF4", "space_group": "Pnma", "share_of_atoms": 0.6, "formation_energy_eV_per_atom": -3.809, "structure_is_by_analogy": true}, {"formula": "NaF", "space_group": "Fm-3m", "share_of_atoms": 0.4, "formation_energy_eV_per_atom": -2.962, "structure_is_from": "the Materials Project"}], "energy_above_that_mixture_meV_per_atom": 69}, "structure": {"cell": {"a": 6.078, "c": 15.576}, "sites": [["Rb", "3a", 0, 0, 0], ["Na", "3a", 0, 0, 0.2265], ["Na", "3a", 0, 0, 0.7369], ["Pu", "3a", 0, 0, 0.524], ["F", "9b", 0.0261, 0.338, 0.8071], ["F", "9b", 0.1202, 0.7542, 0.2949]], "relaxed_in": "r²SCAN+U (U = 1 eV on Pu)", "before_relaxation": {"source": "a calculated one from the Alexandria database", "space_group": "R3", "cell": {"a": 6.176, "c": 16.164}, "sites": [["Rb", "3a", 0, 0, 0], ["Na", "3a", 0, 0, 0.2204], ["Na", "3a", 0, 0, 0.7314], ["Pu", "3a", 0, 0, 0.5213], ["F", "9b", 0.0141, 0.3391, 0.7991], ["F", "9b", 0.1116, 0.7439, 0.286]]}}, "notes_on_the_results": {"notes": ["The lowest orders that were compared lie within 1 meV per magnetic atom of each other, so in this method the crystal would order only below about 10 K, if at all, unless other pairs of spins couple more strongly.", "Through its 6 F, Na1 shares edges with 3 Pu, and corners with 6 Na (Na–F–Na 135 to 154°). Through its 6 F, Na2 shares a face with 1 Pu, and corners with 6 Na (Na–F–Na 135 to 154°) and 3 Pu. Through its 6 F, Pu shares a face with 1 Na, edges with 3 Na, and corners with 3 Na. That count leaves out Rb.", "The magnetic order is undecided, since the lowest states are too close to rank with confidence.", "An order of the f orbitals strains the crystal by up to 0.6% and shifts atoms by up to 0.06 Å, which is averaged out in the structure that is given. Before that averaging, Pu has 6 F at 2.28 to 2.33 Å.", "Occupations of the f shells' natural orbitals, out of 1 for each spin, with U = 1 eV on Pu: Pu, majority 0.99 × 5, 0.05 × 2 and minority 0.04 × 2, 0.03, 0.02 × 3, 0.01. These 5f orbitals are found without spin–orbit coupling, which would mix them, so the real states are combinations of them.", "The electrons with a U may settle in several states, and this is the lowest that a search found in this cell. The orbitals with a U have less symmetry than the starting structure, and the atoms were free to follow.", "The band gap is indirect, from the zone-boundary point k = (0.5, 0, 0.5) to Γ. Both edges of the gap belong to the majority spin. The least direct gap within one spin lies at Γ. Here k is in the reciprocal axes of the conventional cell."]}, "run_times": {"relaxation_and_ground_state": ["The learned potential PET-OMat, first guess at the structure, which DFT may not use (10 atoms): 7 s on 4 vCPUs (AMD EPYC).", "r²SCAN+U single point, 12 runs (10 atoms, spin-polarised): from 44 s (3×3×3 k-mesh, light settings) to 6.8 min (60 k-points) on 4 vCPUs (Intel Xeon), summing to 21 min.", "r²SCAN+U single point, 8 runs (20 atoms, spin-polarised): from 20 s (30 k-points, light settings) to 4.2 min (108 k-points) on 16 vCPUs, summing to 8.6 min.", "r²SCAN+U search for the lowest filling of the orbitals, 3 runs (10 atoms, spin-polarised, light settings): from 54 s to 4.5 min (both of those: 3×3×3 k-mesh) on 4 vCPUs (Intel Xeon), summing to 6.9 min.", "r²SCAN+U relaxation, 4 runs (10 atoms, spin-polarised): from 99 s (60 k-points, 6 steps) to 4.9 min (60 k-points, 15 steps) on 16 vCPUs (Intel Xeon), summing to 12 min.", "r²SCAN+U single point with band energies, 2 runs (10 atoms, 6×6×6 k-mesh, spin-polarised): 63 s (bands at 68 k-points) and 2.1 min (bands at 228 k-points) on 16 vCPUs (Intel Xeon).", "r²SCAN+U single point with band energies (10 atoms, 48 k-points, bands at 17 k-points, spin-polarised): 2.4 min on 4 vCPUs (Intel Xeon).", "r²SCAN+U+SOC single point with band energies, 2 runs (10 atoms, 48 k-points): 2.8 min (bands at 17 k-points) and 9.4 min (with a search for the band edges over many further k-points) on 16 vCPUs (Intel Xeon).", "Together these used 12 vCPU-hours."]}}